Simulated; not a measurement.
{"series": "Al on C's site in different crystals, at a charge of +3, as a scatterer of heat", "what_changes": "the host, in order of its own conductivity", "about": "These values are gathered from the members' own records, and the series may have further members that aren't given here. A pair of members is compared in the methods that have both. The methods disagree on it if two put it in opposite orders, each by more than any stated margin, and it's otherwise too close to tell if one is within that margin. Signs are counted likewise. A percentage is null where the mean size is within the margin. Agreement between methods doesn't show that they're right.", "quantities": [{"quantity": "the thermal resistivity that 1e20 defects per cm³ add at 300 K, in m K/kW", "methods_and_checks": ["Each value is from VASP's force constants in that method, our T-matrix for one defect, and phono3py's Boltzmann equation, with our own sum over the three lowest branches. HSE06 and PBEsol take part of their force constants from r²SCAN, so the three aren't independent. Scattering by free carriers is left out, and for dopants that give them the measured added resistivity is typically four times r²SCAN's. For other impurities r²SCAN's is typically off by a factor of 1.6, either way. Both missed our pass mark of 1.5. Defects nearly always lower the conductivity, so the tally of signs says little here."], "members": [{"member": "4H-SiC", "note": "It's at 2b (0.3333, 0.6667, 0.4381). In r²SCAN the guest has moved 1.5 Å off the site of the C that it replaces, so it isn't a plain substitution, and is more like an interstitial beside a vacancy.", "r²SCAN": 4.72, "HSE06": 4.43, "PBEsol": 6.53}, {"member": "3C-SiC", "note": "In r²SCAN the guest has moved 1.4 Å off the site of the C that it replaces, so it isn't a plain substitution, and is more like an interstitial beside a vacancy.", "r²SCAN": 4.41, "HSE06": 4.49, "PBEsol": 5.15}], "agreement": {"all methods": {"on_each_member's_sign": {"agree": 2, "disagree": 0}, "on_each_pair's_order": {"agree": 0, "disagree": 1}}, "HSE06 against r²SCAN": {"on_each_member's_sign": {"agree": 2, "disagree": 0}, "on_each_pair's_order": {"agree": 0, "disagree": 1}, "mean_difference": -0.105, "mean_absolute_difference_as_percent_of_the_mean_size": 4.1, "mean_absolute_difference_in_changes_between_members_as_percent_of_their_mean_size": 119.4}, "PBEsol against r²SCAN": {"on_each_member's_sign": {"agree": 2, "disagree": 0}, "on_each_pair's_order": {"agree": 1, "disagree": 0}, "mean_difference": 1.28, "mean_absolute_difference_as_percent_of_the_mean_size": 27.9, "mean_absolute_difference_in_changes_between_members_as_percent_of_their_mean_size": 345.2}}}, {"quantity": "the fall in the conductivity, as a mean over directions, at 300 K with 1e20 defects per cm³, in per cent", "methods_and_checks": ["Each value is from VASP's force constants in that method, our T-matrix for one defect, and phono3py's Boltzmann equation, with our own sum over the three lowest branches. HSE06 and PBEsol take part of their force constants from r²SCAN, so the three aren't independent. Scattering by free carriers is left out, and for dopants that give them the measured added resistivity is typically four times r²SCAN's. For other impurities r²SCAN's is typically off by a factor of 1.6, either way. Both missed our pass mark of 1.5. Defects nearly always lower the conductivity, so the tally of signs says little here."], "members": [{"member": "4H-SiC", "note": "It's at 2b (0.3333, 0.6667, 0.4381). In r²SCAN the guest has moved 1.5 Å off the site of the C that it replaces, so it isn't a plain substitution, and is more like an interstitial beside a vacancy.", "r²SCAN": 66.1, "HSE06": 66.8, "PBEsol": 73.0}, {"member": "3C-SiC", "note": "In r²SCAN the guest has moved 1.4 Å off the site of the C that it replaces, so it isn't a plain substitution, and is more like an interstitial beside a vacancy.", "r²SCAN": 67.8, "HSE06": 69.9, "PBEsol": 70.4}], "agreement": {"margin": 1.0, "all methods": {"on_each_member's_sign": {"agree": 2, "disagree": 0}, "on_each_pair's_order": {"agree": 0, "disagree": 1}}, "HSE06 against r²SCAN": {"on_each_member's_sign": {"agree": 2, "disagree": 0}, "on_each_pair's_order": {"agree": 1, "disagree": 0}, "mean_difference": 1.4, "mean_absolute_difference_as_percent_of_the_mean_size": 2.1, "mean_absolute_difference_in_changes_between_members_as_percent_of_their_mean_size": 82.4}, "PBEsol against r²SCAN": {"on_each_member's_sign": {"agree": 2, "disagree": 0}, "on_each_pair's_order": {"agree": 0, "disagree": 1}, "mean_difference": 4.75, "mean_absolute_difference_as_percent_of_the_mean_size": 7.1, "mean_absolute_difference_in_changes_between_members_as_percent_of_their_mean_size": 252.9}}}, {"quantity": "the guest's mean stiffness against being moved alone, as a change in per cent from that of the atom that it replaces", "methods_and_checks": ["Each value is from VASP's force constants in that method, our T-matrix for one defect, and phono3py's Boltzmann equation, with our own sum over the three lowest branches. HSE06 and PBEsol take part of their force constants from r²SCAN, so the three aren't independent. Scattering by free carriers is left out, and for dopants that give them the measured added resistivity is typically four times r²SCAN's. For other impurities r²SCAN's is typically off by a factor of 1.6, either way. Both missed our pass mark of 1.5."], "members": [{"member": "4H-SiC", "note": "It's at 2b (0.3333, 0.6667, 0.4381). In r²SCAN the guest has moved 1.5 Å off the site of the C that it replaces, so it isn't a plain substitution, and is more like an interstitial beside a vacancy.", "r²SCAN": -25.0, "HSE06": -27.0, "PBEsol": -26.0}, {"member": "3C-SiC", "note": "In r²SCAN the guest has moved 1.4 Å off the site of the C that it replaces, so it isn't a plain substitution, and is more like an interstitial beside a vacancy.", "r²SCAN": -29.0, "HSE06": -32.0, "PBEsol": -32.0}], "agreement": {"margin": 2.0, "all methods": {"on_each_member's_sign": {"agree": 2, "disagree": 0}, "on_each_pair's_order": {"agree": 1, "disagree": 0}}, "HSE06 against r²SCAN": {"on_each_member's_sign": {"agree": 2, "disagree": 0}, "on_each_pair's_order": {"agree": 1, "disagree": 0}, "mean_difference": -2.5, "mean_absolute_difference_as_percent_of_the_mean_size": 9.3, "mean_absolute_difference_in_changes_between_members_as_percent_of_their_mean_size": 25.0}, "PBEsol against r²SCAN": {"on_each_member's_sign": {"agree": 2, "disagree": 0}, "on_each_pair's_order": {"agree": 1, "disagree": 0}, "mean_difference": -2.0, "mean_absolute_difference_as_percent_of_the_mean_size": 7.4, "mean_absolute_difference_in_changes_between_members_as_percent_of_their_mean_size": 50.0}}}]}